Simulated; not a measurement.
{"formula": "CaCoF5", "space_group": "P2_1/c", "property": "electric field gradients and quadrupole couplings", "method": {"name": "r²SCAN+U (U = 2.3 eV on Co)", "program": "dft", "known_error": "In our tests on 74 crystals, none a known magnet or with a U, 83 quadrupole couplings lay typically 10% from the measured ones, but small ones can be far off, and in four salts with nearly degenerate d orbitals Fe's Mössbauer splittings were mostly 1.6 to 3 times too large."}, "notes": ["The gradients are for atoms at rest. Vzz is the tensor's principal value of largest size. A coupling is the size of eQVzz/h, for the isotope's tabulated quadrupole moment Q (Stone, IAEA, INDC(NDS)-0833, 2021). A site's number counts its element's sites in the structure's order.", "The gradients are those of the magnetic state, whose order, uneven filling of the orbitals or slight distortion can give a site a gradient or an asymmetry that the structure's symmetry forbids. Where it makes a site's atoms differ, the largest is given. An NQR line leaves out the hyperfine field of that order, which would split it.", "The remaining notes are on the crystal's structure and ground state.", "In our tests on five chlorides and bromides, the gap in r²SCAN with a U was up to 1.5 eV too narrow. We have tested no fluoride, whose gap may be several eV too narrow.", "r²SCAN+U can choose the wrong magnetic order, or give one to a crystal that really has none."], "caution": "Some of these results are doubtful; see the notes after them.", "structure": {"cell": {"a": 5.488, "b": 9.962, "c": 7.569, "beta": 109.88}, "sites": [["Ca", "4e", 0.0322, 0.0212, 0.2576], ["Co", "4e", 0.3911, 0.2467, 0.5993], ["F", "4e", 0.1016, 0.1215, 0.555], ["F", "4e", 0.143, 0.114, 0.0034], ["F", "4e", 0.326, 0.64, 0.3606], ["F", "4e", 0.3474, 0.2001, 0.3376], ["F", "4e", 0.3876, 0.6049, 0.8086]], "relaxed_in": "r²SCAN+U (U = 2.3 eV on Co)", "starting_structure": "a calculated one from the Alexandria database"}, "values": {"sites": {"Ca": {"Vzz_1e21_V_per_m2": -1.55, "asymmetry": 0.99, "isotope": "43Ca", "quadrupole_coupling_size_MHz": 1.53, "highest_NQR_line_MHz": 0.293}, "Co": {"Vzz_1e21_V_per_m2": 20.6, "asymmetry": 0.48, "Vzz_axis": "at 35° to its shortest bond (to F)", "isotope": "59Co", "quadrupole_coupling_size_MHz": 209, "highest_NQR_line_MHz": 43.8}, "F1": {"Vzz_1e21_V_per_m2": 6.84, "asymmetry": 0.35}, "F2": {"Vzz_1e21_V_per_m2": 7.85, "asymmetry": 0.4}, "F3": {"Vzz_1e21_V_per_m2": 9.51, "asymmetry": 0.18}, "F4": {"Vzz_1e21_V_per_m2": 10.8, "asymmetry": 0.38}, "F5": {"Vzz_1e21_V_per_m2": 9.27, "asymmetry": 0.09}}}, "ground_state": {"method": "r²SCAN+U", "program": "dft", "energy_above_hull_meV_per_atom": 14, "magnetic_order": "antiferromagnetic"}, "notes_on_the_results": {"notes": ["By Löwdin's projections, Co's d orbitals hold 6.69 electrons, and dxy + dx²−y² − (dxz + dyz)/2 − dz² is +0.77, with z along the axis of Vzz. These counts move charge from anions to cations, so they compare only between sites with like neighbours, and to about 0.03 electron. A positive imbalance makes Vzz more positive, but uneven p orbitals, which aren't counted, often outweigh it.", "Where the asymmetry is near 1, Vzz's sign and axis say little.", "The remaining notes are on the crystal's structure and ground state.", "The crystal lies 14 meV per atom above another structure of this formula, one from OQMD in space group C2/c.", "The electrons with a U may settle in several states, and this is the lowest that a search found in this cell."]}, "run_times": {"this_property": ["r²SCAN+U single point with electric field gradients (28 atoms, 108 k-points, spin-polarised): 2.5 min on 16 vCPUs (AMD EPYC).", "r²SCAN+U single point (28 atoms, 108 k-points, spin-polarised): 2.1 min on 16 vCPUs (AMD EPYC).", "Together these used 75 vCPU-minutes."]}}